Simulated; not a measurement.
{"formula": "FeTe2O5Br", "space_group": "P2_1/c", "property": "a calculation that gave no result", "of": "relaxed structure and ground state", "method": {"name": "rVV10", "program": "VASP 6.6.1", "in_general": "The crystal is relaxed with density functional theory in VASP, a plane-wave PAW code, using rVV10, a nonlocal van der Waals functional, with spin. DFT starts from a learned potential's guess (PET-MAD or PET-OMat) where that lies near the starting structure, and from the starting structure too where the guess goes far. A few collinear magnetic orders are tried wherever a moment survives, and the relaxation keeps the starting symmetry unless such an order lowers it. All this is at 0 K, for perfectly ordered crystals, without zero-point energy, spin–orbit coupling or a Hubbard U. VASP gives the energies, forces and stresses, and our own optimiser moves the atoms and the cell, with the stress corrected for the finite cutoff."}, "notes": ["Its times may leave out other runs that it had begun."], "structure": {"relaxed_in": null, "starting_structure": "a measured one from the Crystallography Open Database", "before_relaxation": {"space_group": "P2_1/c", "cell": {"a": 13.396, "b": 6.597, "c": 14.29, "beta": 108.12}, "sites": [["Fe", "4e", 0.0621, 0.2052, 0.1437], ["Fe", "4e", 0.1178, 0.0015, 0.4757], ["Te", "4e", 0.1083, 0.6904, 0.2137], ["Te", "4e", 0.197, 0.5167, 0.5191], ["Te", "4e", 0.2802, 0.2119, 0.3582], ["Te", "4e", 0.3624, 0.0342, 0.6384], ["Br", "4e", 0.3824, 0.6451, 0.7782], ["Br", "4e", 0.4348, 0.7174, 0.0434], ["O", "4e", 0.0119, 0.2437, 0.2538], ["O", "4e", 0.037, 0.5127, 0.1031], ["O", "4e", 0.089, 0.7015, 0.4479], ["O", "4e", 0.0973, 0.5774, 0.6362], ["O", "4e", 0.111, 0.2134, 0.0186], ["O", "4e", 0.1872, 0.0172, 0.3778], ["O", "4e", 0.2097, 0.2294, 0.7245], ["O", "4e", 0.2108, 0.0527, 0.8921], ["O", "4e", 0.2281, 0.5882, 0.0908], ["O", "4e", 0.3348, 0.2381, 0.545]]}}, "notes_on_the_results": {"notes": ["It was stopped before it finished."]}, "run_times": {"this_calculation": ["The learned potential PET-OMat, first guess at the structure, which DFT may not use (72 atoms): 17 s on 4 vCPUs (AMD EPYC).", "VASP, rVV10 single point (72 atoms, 9 k-points, spin-polarised, light settings): 19 min on 32 vCPUs (AMD EPYC).", "The learned potential PET-OMat, finite-difference Hessian to precondition DFT's relaxation (72 atoms): 33 s on 4 vCPUs (AMD EPYC).", "VASP, rVV10 relaxation, unfinished (72 atoms, 12 k-points, spin-polarised): 10 h on 32 vCPUs (AMD EPYC).", "Together these used 330 vCPU-hours."]}}